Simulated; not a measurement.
{"what": "The passage of one Nb atom through monolayer 1T-PtS₂ with one S vacancy in the upper face.", "series": ["Metals through monolayer 1T-PtS₂ with one S vacancy in the upper face (the metal changes)", "Nb through openings in monolayer 1T-PtS₂ (the opening changes)", "Nb through sheets with one chalcogen vacancy in the upper face (the sheet changes)"], "method": "Plane-wave PAW DFT in our DFT code, with a smooth cutoff about 570 eV, Gaussian smearing of 0.01 eV, a dipole correction and a search for lower electronic states at each minimum and top. Structures, and every value that names no other method, are from r²SCAN+rVV10 on Γ alone, at its own lattice constant. The values of HSE06+rVV10, rev-vdW-DF2, RPBE are single points at those structures, and not their own minima or saddles. HSE06's rVV10 has our DFT code's own fitted damping. RPBE has no dispersion. Each value under energies includes the change that r²SCAN+rVV10 gave on a Γ-centred 3×3 k-mesh. The periodic cell is neutral, with one guest, and the sheet free-standing, with no substrate, metal film or field. Energies are static, with no zero-point or thermal terms, and with collinear spin and no spin–orbit coupling.", "search": "The learned potential PET-MAD-S 1.6 proposed the structures: it dropped the atom on up to ten spots of each face (or of one, where they're alike) and put it at 16 random places in the sheet, all within 2.6 Å of the defect's middle, and relaxed 7 ways through, of which 3 had their minima relaxed in DFT. The minima and tops given here were then relaxed in r²SCAN+rVV10, with every atom free and the cell fixed, the tops by a climbing elastic band. The atom was also dropped into the widest channel, and straight over the potential's best landing, in r²SCAN+rVV10 itself. The path is the lowest over all those hops, which may be joined through copies by symmetry. Hops that looked far lower than the highest weren't climbed. No search was made for a path on which one of the sheet's atoms goes on in the guest's place, so a lower route may exist.", "lab_check": "The barriers are unchecked, as we found no measured one for a metal's passage through a known opening. Against related measurements, mostly on supported sheets or bulk crystals, r²SCAN+rVV10 missed two of our marks. Taking a top under the free atom's energy plus 0.3 eV as passable, it gave 4 of 5 reported outcomes (3 of them inferred with DFT's help), but not the only one that was blocked, Au at bilayer silica. For K on graphene it gave a binding 46% (0.46 eV) stronger, and a height just over 7% lower, than those on graphite, against marks of 25% and 7%. It met our marks on 6 bond lengths in graphene's holes (1.2% off on average; 4 are EXAFS fits of N-doped carbon powders) and on adatoms' sites and magnetism (5 of 6 right, but not Co's site).", "known_errors": "The search can miss a lower path or minimum. A second one, with other random starts and twice the effort, moved 5 of 58 random cases' barriers by over 0.1 eV: one down by 0.4 eV (53%), and four up by 8 to 14%. Another learned potential led DFT to a barrier over 0.1 eV lower in 2 of 27 (by 4 to 5%), and to such a deeper minimum in 1 of 28 (by 7% of its binding). Cells about twice as large moved 10 barriers by 0.05 eV on average (1.5% of their mean, but 45% of the smallest), and their binding energies by up to 7%, though the cases that depend most on the k-mesh weren't among them. In 4 cases VASP, on the same structures, differed by up to 0.02 eV in the barrier (at most 8%) and up to 0.13 eV in the binding energy (29% of that one).", "definitions": "A minimum counts if the guest has pulled none of the sheet's atoms from its place and lies within 3.4 Å of the defect's axis, or else only where no other was found. A landing is the lowest such one that an atom dropped from that side relaxed into, which can lie within the sheet, or at which the proposed paths stopped at over 1.8 Å from the middle on that side, if the way from there has the same top. A barrier is the path's top over that landing, so it leaves out the energy to get away again afterwards. The binding energy is the free atom's and the empty sheet's, less that of the deepest minimum that counts, which needn't lie on the path. A height is over the sheet's middle plane, as that lies about the atom. The solid metal is bcc Nb.", "empty_sheet": {"cell": "Pt16S31", "unstrained_lattice_constant_A": 3.524, "faces_are_alike": false, "widest_straight_channel_radius_to_the_nuclei_A": 1.98, "cell_moment_muB": {"r²SCAN+rVV10": 0.0, "HSE06+rVV10": 0.0, "rev-vdW-DF2": 0.0, "RPBE": 0.0}, "highest_filled_and_lowest_empty_level_from_the_upper_vacuum_eV": {"r²SCAN+rVV10": [-6.29, -5.02], "HSE06+rVV10": [-6.51, -4.86]}, "about": "This is the lowest form that was found from starts near the plain cut. One whose atoms have hopped to other sites could be lower.", "largest_move_as_the_opening_relaxed_A": 0.09}, "free_atom_moment_muB": {"r²SCAN+rVV10": 5.0, "HSE06+rVV10": 5.0, "rev-vdW-DF2": 5.0, "RPBE": 5.0}, "outcome": "A trap lies on the path, out of which the atom has to climb about 3.2 eV in r²SCAN+rVV10, more than the barrier from above. On the way from below the atom meets a trap, out of which it has to climb about 3.1 eV in r²SCAN+rVV10, more than the barrier from that side. In r²SCAN+rVV10 the cell's moment is 1 μB at the upper landing and 3 at the top, so the barrier assumes that the spin changes freely on the way. In its deepest minimum the guest has taken the site of one Pt, which it has pushed 2.0 Å away. That minimum still counts, as that atom keeps at least half of its bonds.", "energies": {"barrier_from_above_eV": {"r²SCAN+rVV10": 1.15, "HSE06+rVV10": 1.34, "rev-vdW-DF2": 0.86, "RPBE": 0.6}, "barrier_from_below_eV": {"r²SCAN+rVV10": 0.13, "HSE06+rVV10": 0.29, "rev-vdW-DF2": 0.0, "RPBE": 0.04}, "binding_energy_eV": {"r²SCAN+rVV10": 6.54, "HSE06+rVV10": 6.51, "rev-vdW-DF2": 7.01, "RPBE": 6.02}, "top_over_the_free_atom_eV": {"r²SCAN+rVV10": -4.79, "HSE06+rVV10": -4.73, "rev-vdW-DF2": -5.14, "RPBE": -4.25}, "top_over_the_deepest_minimum_eV": {"r²SCAN+rVV10": 1.76, "HSE06+rVV10": 1.78, "rev-vdW-DF2": 1.87, "RPBE": 1.77}, "deepest_minimum_over_the_solid_metal_eV": {"r²SCAN+rVV10": 0.22}, "top_over_the_solid_metal_eV": {"r²SCAN+rVV10": 1.98}}, "agreement": {"barrier_from_above": "The 4 functionals span 0.74 eV (64% of r²SCAN+rVV10's value), and agree on the sign.", "binding_energy": "The 4 functionals span 0.99 eV (15% of r²SCAN+rVV10's value), and agree on the sign.", "top_over_the_free_atom": "The 4 functionals span 0.89 eV (19% of r²SCAN+rVV10's value), and agree on the sign."}, "landing_from_above": {"height_A": 1.24, "nearest_neighbours_A": {"Pt": [2.45, 2.45, 2.45]}, "guest_hirshfeld_moment_muB": 0.98, "guest_bader_charge_e": 1.4, "largest_move_of_a_sheet_atom_A": 0.23, "cell_moment_muB": {"r²SCAN+rVV10": 1.0, "HSE06+rVV10": 1.0, "rev-vdW-DF2": 1.0, "RPBE": 1.0}, "highest_filled_and_lowest_empty_level_from_the_upper_vacuum_eV": {"r²SCAN+rVV10": [-5.65, -4.53], "HSE06+rVV10": [-6.27, -4.22]}}, "landing_from_below": {"height_A": -2.47, "nearest_neighbours_A": {"S": [2.35, 2.43, 2.43], "Pt": [2.71]}, "guest_hirshfeld_moment_muB": 2.06, "guest_bader_charge_e": 1.33, "sheet_bonds_opened": ["Pt–S from 2.40 to 3.28 Å"], "largest_move_of_a_sheet_atom_A": 0.61, "cell_moment_muB": {"r²SCAN+rVV10": 3.0, "HSE06+rVV10": 3.0, "rev-vdW-DF2": 3.0, "RPBE": 3.0}, "highest_filled_and_lowest_empty_level_from_the_upper_vacuum_eV": {"r²SCAN+rVV10": [-5.43, -5.08], "HSE06+rVV10": [-5.74, -4.83]}}, "deepest_minimum": {"height_A": 0.17, "nearest_neighbours_A": {"Pt": [2.38, 2.8, 3.06], "S": [2.44, 2.46, 2.59, 2.7]}, "guest_hirshfeld_moment_muB": 0.16, "guest_bader_charge_e": 1.83, "sheet_bonds_opened": ["Pt–S from 2.39 to 3.90 Å", "Pt–S from 2.34 to 2.98 Å", "Pt–S from 2.39 to 3.40 Å"], "largest_move_of_a_sheet_atom_A": 2.04, "cell_moment_muB": {"r²SCAN+rVV10": 1.0, "HSE06+rVV10": 1.0, "rev-vdW-DF2": 1.0, "RPBE": 1.0}, "highest_filled_and_lowest_empty_level_from_the_upper_vacuum_eV": {"r²SCAN+rVV10": [-5.72, -5.23], "HSE06+rVV10": [-6.09, -5.14]}}, "top_of_the_path": {"height_A": -2.31, "nearest_neighbours_A": {"S": [2.35, 2.36, 2.39], "Pt": [2.69]}, "guest_hirshfeld_moment_muB": 1.69, "guest_bader_charge_e": 1.42, "sheet_bonds_opened": ["Pt–S from 2.34 to 2.95 Å", "Pt–S from 2.40 to 3.37 Å"], "largest_move_of_a_sheet_atom_A": 0.58, "cell_moment_muB": {"r²SCAN+rVV10": 3.0, "HSE06+rVV10": 3.0, "rev-vdW-DF2": 1.0, "RPBE": 1.0}, "highest_filled_and_lowest_empty_level_from_the_upper_vacuum_eV": {"r²SCAN+rVV10": [-5.44, -5.17], "HSE06+rVV10": [-5.7, -4.96]}, "energy_of_bending_the_sheet_alone_eV": 2.38}, "lower_minimum_with_an_atom_of_the_sheet_out_of_its_place": {"under_the_deepest_that_counts_eV": 1.54, "height_A": -0.18, "from_the_axis_A": 2.27, "nearest_neighbours_A": {"S": [2.39, 2.41, 2.45, 2.59, 2.67], "Pt": [2.5, 3.15, 3.19]}, "sheet_bonds_opened": ["Pt–S from 2.34 to 3.31 Å", "Pt–S from 2.39 to 3.51 Å", "Pt–S from 2.40 to 4.92 Å", "Pt–S from 2.34 to 3.40 Å", "Pt–S from 2.39 to 3.43 Å"], "sheet_bonds_made": ["Pt–Pt from 3.43 to 2.55 Å", "Pt–Pt from 3.43 to 2.56 Å"]}, "path": {"about": "From above to below, in r²SCAN+rVV10, without the finer mesh. Energies count from the landing from above, and the images' include the smearing's entropy.", "steps": [{"minimum_eV": 0.0, "height_A": 1.24, "nearest_neighbours_A": {"Pt": [2.45, 2.45, 2.45]}}, {"hop": "climbed", "top_eV": 1.1, "images_height_A": [1.24, 1.06, 0.95, 0.37, 0.17], "images_eV": [0.0, 1.1, 0.69, -0.22, -0.46], "images_cell_moment_muB": [1.0, 1.0, 1.0, 1.0, 1.0]}, {"minimum_eV": -0.46, "height_A": 0.17, "nearest_neighbours_A": {"Pt": [2.38, 2.8, 3.06], "S": [2.44, 2.46, 2.59, 2.7]}}, {"hop": "climbed", "top_eV": 0.19, "images_height_A": [0.17, 0.06, -0.21, -0.26, -0.3], "images_eV": [-0.46, 0.1, 0.19, -0.07, -0.22], "images_cell_moment_muB": [1.0, 1.0, 1.0, 1.0, 1.0]}, {"minimum_eV": -0.22, "height_A": -0.3, "nearest_neighbours_A": {"S": [2.35, 2.43, 2.45, 2.46, 2.52], "Pt": [2.66, 3.11, 3.11]}}, {"hop": "climbed", "top_eV": 0.16, "images_height_A": [-0.3, -0.18, -0.18, -0.32, -0.44], "images_eV": [-0.22, -0.05, 0.16, -0.01, -0.12], "images_cell_moment_muB": [1.0, 1.0, 1.0, 1.0, 1.0]}, {"minimum_eV": -0.12, "height_A": -0.44, "nearest_neighbours_A": {"S": [2.32, 2.47, 2.47, 2.5, 2.5], "Pt": [2.56]}}, {"hop": "climbed", "top_eV": 0.42, "images_height_A": [-0.44, -0.5, -0.41, -0.15, 0.05, 0.16, 0.36], "images_eV": [-0.12, 0.42, -0.29, -0.35, -0.48, -0.59, -1.02], "images_cell_moment_muB": [1.0, 1.0, 1.0, 1.0, 1.0, 1.0, 1.0]}, {"minimum_eV": -1.02, "height_A": 0.36, "nearest_neighbours_A": {"S": [2.32, 2.32, 2.32], "Pt": [2.35, 2.92, 2.92]}}, {"hop": "climbed", "top_eV": -0.24, "images_height_A": [0.36, 0.28, -0.01, -0.17, -0.18], "images_eV": [-1.02, -0.81, -0.24, -1.87, -2.0], "images_cell_moment_muB": [1.0, 1.0, 1.0, 1.0, 1.0]}, {"minimum_eV": -2.0, "height_A": -0.18, "nearest_neighbours_A": {"S": [2.39, 2.41, 2.45, 2.59, 2.67], "Pt": [2.5, 3.15, 3.19]}}, {"hop": "climbed", "top_eV": 1.23, "images_height_A": [-0.18, -0.36, -0.89, -1.72, -2.31, -2.47], "images_eV": [-2.0, -1.93, -1.45, 0.12, 1.23, 1.06], "images_cell_moment_muB": [1.0, 1.0, 1.0, 1.0, 3.0, 3.0]}, {"minimum_eV": 1.06, "height_A": -2.47, "nearest_neighbours_A": {"S": [2.35, 2.43, 2.43], "Pt": [2.71]}}], "crosses_this_far_from_the_axis_A": 2.8, "higher_paths_tops_eV": [1.3, 1.3]}, "structures": {"about": "Cartesian positions in Å, from r²SCAN+rVV10, of the guest and of 24 of the sheet's atoms about its way.", "cell": [[14.094, 0.0, 0.0], [-7.047, 12.206, 0.0], [0.0, 0.0, 16.0]], "empty": ["Pt -1.71 0.99 -0.07", "S -1.75 -1.01 -1.29", "Pt -3.51 4.05 0.02", "S -1.72 3.00 1.23", "S -3.53 2.04 -1.23", "Pt 0.00 -1.98 -0.07", "S 1.73 -2.99 1.23", "S 0.00 -4.08 -1.23", "Pt 1.71 0.99 -0.07", "S 3.46 -0.01 1.23", "S 1.75 -1.01 -1.29", "Pt 0.00 4.06 -0.02", "S 1.72 3.00 1.23", "S 0.00 2.02 -1.29", "S -1.77 5.08 -1.25", "Pt 3.51 -2.03 -0.02", "S 3.53 2.04 -1.23", "Pt -5.26 1.01 0.02", "S -3.46 -0.01 1.23", "S -5.28 -1.01 -1.25", "S -5.27 3.05 1.29", "Pt -3.51 -2.03 -0.02", "S -1.73 -2.99 1.23", "S -3.51 -4.07 -1.25"], "landing_from_above": ["Nb 0.00 0.00 1.24", "Pt -1.82 1.05 -0.03", "S -1.76 -1.02 -1.24", "Pt -3.54 4.08 0.01", "S -1.77 3.05 1.25", "S -3.70 2.13 -1.36", "Pt 0.00 -2.10 -0.03", "S 1.76 -3.05 1.25", "S 0.00 -4.27 -1.36", "Pt 1.82 1.05 -0.03", "S 3.52 0.01 1.25", "S 1.76 -1.01 -1.23", "Pt 0.00 4.07 0.01", "S 1.77 3.05 1.25", "S 0.00 2.03 -1.24", "S -1.76 5.09 -1.23", "Pt 3.53 -2.04 0.01", "S 3.69 2.13 -1.36", "Pt -5.30 1.02 0.01", "S -3.52 0.01 1.25", "S -5.29 -1.02 -1.23", "S -5.29 3.06 1.25", "Pt -3.53 -2.04 0.01", "S -1.76 -3.05 1.25", "S -3.52 -4.07 -1.23"], "landing_from_below": ["Nb -1.97 1.13 -2.40", "Pt -1.62 0.93 0.28", "S -1.71 -0.97 -1.20", "Pt -3.54 4.07 -0.07", "S -1.80 3.03 1.25", "S -3.90 2.26 -1.66", "Pt 0.07 -2.00 -0.03", "S 1.77 -3.02 1.26", "S 0.01 -4.13 -1.24", "Pt 1.77 0.94 -0.03", "S 3.50 -0.02 1.25", "S 1.80 -1.04 -1.24", "Pt -0.02 4.05 0.00", "S 1.73 2.98 1.25", "S -0.03 1.96 -1.19", "S -1.75 5.07 -1.27", "Pt 3.55 -2.05 0.01", "S 3.59 2.06 -1.25", "Pt -5.29 1.04 -0.07", "S -3.52 0.04 1.24", "S -5.27 -1.02 -1.27", "S -5.28 3.05 1.19", "Pt -3.52 -2.01 0.00", "S -1.72 -2.98 1.26", "S -3.51 -4.06 -1.23"], "deepest_minimum": ["Nb -1.29 0.55 0.11", "Pt -2.46 0.70 -1.95", "S -1.71 -1.46 -1.65", "Pt -3.50 4.05 0.01", "S -1.70 2.86 1.21", "S -3.96 2.31 -1.59", "Pt 0.01 -1.93 -0.05", "S 1.70 -2.94 1.28", "S 0.05 -4.21 -1.24", "Pt 1.74 1.00 0.06", "S 3.49 0.01 1.32", "S 1.80 -0.97 -1.21", "Pt 0.02 4.06 0.07", "S 1.76 3.02 1.33", "S 0.09 2.06 -1.21", "S -1.72 5.09 -1.19", "Pt 3.53 -2.01 0.07", "S 3.63 2.10 -1.19", "Pt -5.28 1.06 0.01", "S -3.42 0.06 1.24", "S -5.28 -0.99 -1.23", "S -5.25 3.05 1.28", "Pt -3.47 -2.02 -0.03", "S -1.71 -2.98 1.24", "S -3.52 -4.08 -1.17"], "top_of_the_path": ["Nb -1.90 0.98 -2.23", "Pt -1.44 0.87 0.42", "S -1.78 -1.28 -1.57", "Pt -3.53 4.07 -0.03", "S -1.80 3.02 1.26", "S -3.80 2.22 -1.58", "Pt -0.03 -1.97 -0.11", "S 1.69 -2.95 1.23", "S 0.02 -4.16 -1.27", "Pt 1.77 0.98 -0.03", "S 3.49 0.01 1.25", "S 1.76 -1.00 -1.26", "Pt -0.03 4.07 0.04", "S 1.74 3.00 1.28", "S -0.02 1.98 -1.14", "S -1.76 5.10 -1.23", "Pt 3.52 -2.02 0.01", "S 3.61 2.07 -1.24", "Pt -5.25 1.03 -0.05", "S -3.44 -0.02 1.21", "S -5.29 -1.01 -1.29", "S -5.27 3.04 1.22", "Pt -3.53 -2.04 -0.07", "S -1.75 -2.99 1.18", "S -3.54 -4.11 -1.27"]}, "run_times": ["relaxation with r²SCAN+rVV10 in our DFT code (3 atoms): 8 s on 8 vCPUs (AMD EPYC).", "starting structures, relaxed by the learned potential PET-MAD-S 1.6 (47 atoms): 30 s on 4 vCPUs (AMD EPYC).", "r²SCAN+rVV10 relaxations in our DFT code, with searches for lower electronic states, 33 runs (47 to 48 atoms): 68 to 791 s each on 16 vCPUs (AMD EPYC, Intel Xeon).", "a search for resting places and paths, by the learned potential PET-MAD-S 1.6 (48 atoms): 760 s on 8 vCPUs (AMD EPYC).", "r²SCAN+rVV10 climbing elastic band in our DFT code, with a search for lower electronic states at its top, 12 runs (48 atoms): 542 to 1,523 s each on 16 vCPUs (AMD EPYC, Intel Xeon).", "single points in our DFT code, with searches for lower electronic states, by r²SCAN+rVV10, rev-vdW-DF2, RPBE, 6 runs (1 to 48 atoms): 139 to 2,300 s each on 16 vCPUs (AMD EPYC, Intel Xeon).", "HSE06+rVV10 single point in our DFT code, started from r²SCAN+rVV10's, with searches for lower electronic states, 4 runs (48 atoms): 30 to 44 s each on one H100.", "single points in our DFT code, with searches for lower electronic states, by r²SCAN+rVV10 (47 atoms): 99 s on 16 vCPUs (AMD EPYC).", "HSE06+rVV10 single point in our DFT code, started from r²SCAN+rVV10's, with searches for lower electronic states, 2 runs (1 to 47 atoms): 29 to 48 s each on one H200.", "r²SCAN+rVV10 relaxation of the solid metal in our DFT code (1 atoms): 19 s on 8 vCPUs (Intel Xeon)."]}